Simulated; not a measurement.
{"material": "amorphous SiO₂/largely crystalline HfO₂ with an oxide layer of 75% Ag and 25% Mo", "family": "dipole layers between amorphous silica and largely crystalline hafnia", "design": {"dopant": "Mo", "codopant": "Ag", "share": 75}, "added_cations_1e14_per_cm2": {"Ag": 5.44, "Mo": 1.81}, "method": "Learned potentials made this structure. NEP89 quenched the two films, and PET-MAD relaxed them, and then, with every mass set to 25 u, melted the middle of the stack at 5000 K, held it at 3200 K for 4.5 ps, cooled it to 1400 K in 9 ps and then to 100 K, and relaxed it. r²SCAN at 500 eV (PAW, Γ point, dipole correction) then relaxed it for up to 12 steps, towards 0.12 eV/Å. Atoms tagged 0 stayed where the potentials put them, and those tagged 2 moved as one body. The undoped stacks' and crystalline oxides' values were calculated beforehand in the DFT code, with the same PAW files. A threshold shift is the vacuum step of a blank, which is the same stack with a layer of HfO₂, less this stack's.", "check_against_measurements": "This method missed its check: for six elements, differences between mean shifts were 0.32 V off, where 0.25 was allowed and predicting no change gives 0.44. That supports a large change's direction, and not its size. The other quantities are unchecked. No measured shift was compared for Ag. No measured shift was compared for Mo.", "limits": "There is no silicon channel, gate metal or fixed charge, and the layer was put at the interface by hand. The potentials have no explicit long-range electrostatics. PET-MAD's energies favour large dipoles more than r²SCAN's do, so it probably exaggerates differences between layers. The slab's free faces can set its gap. The melt's height is fixed by an assumed volume for each oxide, which the added thickness mostly repeats.", "note": "This is one small glass. Its step scatters from glass to glass by 0.6 to 1.2 V, depending on the layer, so only the mean of many is a prediction. A state's shares are as the DFT code divides it among the atoms, and another division would give other shares.", "zero_of_the_shifts": "The blank only adds HfO₂ to HfO₂, which should shift nothing, yet its vacuum step lies 0.26 ± 0.05 V from that of the stack with no layer, for an unknown cause. So the zero of these shifts is unsure by about that much, and those from the blank were mostly more negative than the measured ones.", "threshold_shift_of_all_cells_V": {"mean": -0.892, "standard_error": 0.084, "cells": 124, "mean_from_the_stack_with_no_layer": -0.617}, "r2SCAN": {"vacuum_step_hafnia_less_silica_eV": -0.625, "slab_gap_eV": 2.697, "highest_filled_state_shares": {"O": 0.44, "Si": 0.0, "Hf": 0.02, "Ag": 0.53, "Mo": 0.01}, "lowest_empty_state_shares": {"O": 0.37, "Si": 0.0, "Hf": 0.05, "Ag": 0.13, "Mo": 0.45}, "threshold_shift_V": -1.2, "largest_force_left_eV_per_angstrom": 0.159, "dopants": {"Ag": {"effective_coordination_number": 2.68, "oxygen_bond_angstrom": 2.235, "share_of_its_oxygens_on_Si": 0.0, "share_of_its_oxygens_on_Hf": 0.73}, "Mo": {"effective_coordination_number": 3.91, "oxygen_bond_angstrom": 1.774, "share_of_its_oxygens_on_Si": 0.0, "share_of_its_oxygens_on_Hf": 0.5}}, "Si_O_Si_bridges": 48, "oxygens_on_one_Si": 0, "O_O_bonds": 0}, "structure_from_the_learned_potentials": {"cell_angstrom": [10.5, 10.5, 29.0], "elements": "O Si O O O O O O Si Si O O O Si O O O Si O O Si O O O Si Si O Si Si Si Si O O O O O O Si Si O Si O Si O O O O O Si Si O O O Si O O O Si O O Si O Si O O Si Si O O O O O Hf O O O Hf O O O O O O O O O Hf O Hf O O O O O O O Hf O O O O O Hf O Hf O O O Hf O Hf Hf Hf O O O Hf O Hf Hf O O O Hf Hf O Hf O Hf O O Hf O O O Hf O Hf Hf Hf O Hf O O O Ag O Ag O Ag O Ag Ag Mo O O O Ag O O Mo", "tags": "11000011000111110101000110110001100010001001010111000100100101010110100021211122221122221212212211122111121222221212111121122122212211111212211111111111111111111", "positions_angstrom": [[2.526, 8.215, 15.612], [0.736, 1.19, 9.203], [7.84, 9.416, 5.641], [8.157, 5.403, 7.43], [1.144, 0.239, 5.887], [3.814, 4.537, 5.628], [6.672, 8.784, 10.188], [6.723, 0.957, 9.707], [5.002, 1.686, 6.163], [2.759, 5.348, 6.59], [5.724, 2.92, 5.417], [4.526, 1.634, 12.063], [4.518, 10.229, 10.103], [4.36, 0.038, 11.713], [7.695, 5.019, 11.649], [6.097, 6.992, 12.144], [7.448, 3.324, 8.938], [9.336, 5.213, 11.339], [1.737, 1.59, 8.009], [2.9, 10.106, 12.294], [8.158, 5.497, 5.802], [0.932, 2.723, 5.689], [3.029, 6.828, 6.009], [9.367, 5.05, 9.73], [9.659, 8.321, 11.707], [9.995, 9.21, 8.693], [9.705, 8.542, 10.111], [1.013, 2.947, 11.517], [6.322, 9.556, 6.207], [4.019, 7.942, 6.625], [8.679, 4.283, 8.48], [5.521, 5.739, 9.917], [9.807, 6.685, 11.878], [1.177, 5.092, 6.489], [6.14, 9.698, 7.824], [0.122, 8.522, 5.644], [0.982, 1.545, 12.396], [4.744, 5.787, 8.487], [5.435, 4.437, 5.872], [9.903, 0.354, 8.742], [6.122, 5.485, 11.421], [5.652, 0.36, 5.546], [0.051, 3.935, 6.267], [5.108, 4.368, 12.089], [9.838, 3.474, 7.662], [4.944, 3.011, 9.934], [8.956, 8.503, 7.68], [1.483, 0.18, 10.242], [1.381, 0.027, 11.855], [6.157, 2.346, 9.063], [4.578, 7.365, 8.061], [5.369, 8.294, 5.793], [9.338, 4.465, 5.313], [6.618, 8.539, 11.786], [8.583, 6.984, 5.402], [2.973, 9.179, 6.534], [0.448, 2.544, 10.047], [1.333, 9.26, 6.491], [5.412, 1.902, 7.708], [2.621, 3.408, 11.451], [9.041, 8.372, 6.058], [5.568, 9.638, 12.41], [1.845, 1.586, 6.39], [8.161, 8.674, 12.311], [5.596, 4.886, 7.434], [4.252, 3.109, 11.41], [5.994, 10.026, 9.387], [3.397, 1.702, 5.98], [0.298, 9.373, 12.251], [3.217, 5.222, 8.173], [0.969, 8.95, 8.048], [6.674, 5.241, 5.173], [6.465, 7.73, 23.401], [2.582, 3.055, 16.536], [10.422, 5.991, 23.774], [1.392, 8.446, 19.577], [10.11, 7.682, 19.36], [6.285, 2.593, 19.413], [2.363, 9.488, 23.821], [5.168, 9.479, 23.77], [2.682, 4.232, 21.997], [10.462, 4.243, 21.811], [2.817, 6.798, 17.743], [8.001, 7.632, 18.513], [2.364, 5.982, 23.815], [7.938, 0.733, 22.01], [6.464, 0.731, 23.397], [7.61, 9.484, 23.827], [7.586, 5.804, 17.62], [10.469, 0.734, 21.814], [5.022, 7.83, 18.28], [10.414, 2.495, 23.765], [2.688, 0.732, 22.006], [9.191, 6.05, 20.266], [5.219, 7.724, 21.812], [7.94, 7.737, 22.016], [2.737, 2.189, 18.465], [8.727, 4.296, 18.062], [6.715, 9.886, 19.54], [5.211, 4.229, 21.805], [2.358, 2.487, 23.816], [8.424, 6.427, 15.933], [10.163, 0.705, 19.632], [4.278, 0.936, 17.964], [4.474, 3.822, 16.174], [10.47, 7.748, 21.821], [5.804, 5.469, 16.622], [7.934, 4.238, 22.004], [3.802, 5.982, 22.288], [7.605, 2.484, 23.816], [9.052, 5.987, 22.3], [1.214, 4.236, 23.394], [4.393, 7.109, 16.393], [5.217, 0.726, 21.809], [9.54, 2.451, 15.139], [5.167, 5.975, 23.766], [6.352, 7.984, 19.735], [9.43, 0.908, 17.71], [5.379, 0.824, 19.654], [5.239, 4.246, 19.746], [5.163, 2.482, 23.763], [10.409, 8.06, 14.452], [3.459, 5.42, 15.602], [1.22, 7.737, 23.404], [1.215, 0.736, 23.399], [1.256, 3.598, 18.758], [3.804, 9.483, 22.293], [7.61, 5.98, 23.825], [9.048, 2.488, 22.291], [10.448, 8.323, 17.272], [10.42, 9.495, 23.785], [3.798, 2.483, 22.286], [5.331, 2.34, 15.208], [6.458, 5.778, 19.438], [9.35, 9.462, 20.152], [10.026, 4.336, 19.555], [3.981, 4.134, 18.16], [6.46, 4.232, 23.393], [3.172, 7.741, 19.532], [9.056, 9.488, 22.305], [2.689, 7.735, 22.009], [1.932, 5.031, 17.379], [9.384, 2.458, 20.176], [3.823, 2.434, 20.186], [5.43, 8.476, 15.441], [9.308, 4.588, 15.28], [8.649, 10.262, 15.216], [7.384, 2.527, 15.11], [3.812, 5.965, 20.239], [5.451, 0.146, 15.268], [4.109, 9.42, 20.199], [7.178, 6.905, 14.276], [7.51, 8.806, 16.496], [9.798, 0.846, 15.943], [0.914, 0.263, 15.678], [0.793, 5.831, 15.872], [0.517, 5.935, 18.589], [3.004, 10.272, 16.55], [1.466, 0.792, 18.962], [10.428, 4.122, 11.981], [0.794, 7.666, 15.833]]}, "structure_after_r2SCAN": {"cell_angstrom": [10.5, 10.5, 29.0], "elements": "O Si O O O O O O Si Si O O O Si O O O Si O O Si O O O Si Si O Si Si Si Si O O O O O O Si Si O Si O Si O O O O O Si Si O O O Si O O O Si O O Si O Si O O Si Si O O O O O Hf O O O Hf O O O O O O O O O Hf O Hf O O O O O O O Hf O O O O O Hf O Hf O O O Hf O Hf Hf Hf O O O Hf O Hf Hf O O O Hf Hf O Hf O Hf O O Hf O O O Hf O Hf Hf Hf O Hf O O O Ag O Ag O Ag O Ag Ag Mo O O O Ag O O Mo", "tags": "11000011000111110101000110110001100010001001010111000100100101010110100021211122221122221212212211122111121222221212111121122122212211111212211111111111111111111", "positions_angstrom": [[1.508, 7.013, 15.825], [0.745, 1.17, 9.215], [7.84, 9.416, 5.641], [8.157, 5.403, 7.43], [1.144, 0.239, 5.887], [3.814, 4.537, 5.628], [6.677, 8.778, 10.192], [6.735, 0.948, 9.696], [5.002, 1.686, 6.163], [2.759, 5.348, 6.59], [5.724, 2.92, 5.417], [4.554, 1.615, 12.06], [4.526, 10.223, 10.113], [4.374, 0.016, 11.73], [7.697, 4.995, 11.624], [6.087, 6.978, 12.103], [7.448, 3.324, 8.938], [9.336, 5.187, 11.332], [1.737, 1.59, 8.009], [2.906, 10.087, 12.297], [8.158, 5.497, 5.802], [0.932, 2.723, 5.689], [3.029, 6.828, 6.009], [9.375, 5.028, 9.722], [9.659, 8.293, 11.708], [9.995, 9.21, 8.693], [9.729, 8.573, 10.118], [1.016, 2.92, 11.528], [6.322, 9.556, 6.207], [4.019, 7.942, 6.625], [8.679, 4.283, 8.48], [5.512, 5.709, 9.909], [9.84, 6.665, 11.781], [1.177, 5.092, 6.489], [6.14, 9.698, 7.824], [0.122, 8.522, 5.644], [0.974, 1.512, 12.404], [4.744, 5.787, 8.487], [5.435, 4.437, 5.872], [9.903, 0.354, 8.742], [6.126, 5.478, 11.423], [5.652, 0.36, 5.546], [0.051, 3.935, 6.267], [5.109, 4.35, 12.08], [9.838, 3.474, 7.662], [4.946, 2.99, 9.929], [8.956, 8.503, 7.68], [1.462, 0.144, 10.259], [1.375, -0.009, 11.878], [6.163, 2.337, 9.065], [4.578, 7.365, 8.061], [5.369, 8.294, 5.793], [9.338, 4.465, 5.313], [6.629, 8.501, 11.794], [8.583, 6.984, 5.402], [2.973, 9.179, 6.534], [0.468, 2.522, 10.052], [1.333, 9.26, 6.491], [5.412, 1.902, 7.708], [2.628, 3.364, 11.452], [9.041, 8.372, 6.058], [5.57, 9.601, 12.422], [1.845, 1.586, 6.39], [8.172, 8.673, 12.285], [5.596, 4.886, 7.434], [4.261, 3.088, 11.405], [6.001, 10.015, 9.398], [3.397, 1.702, 5.98], [0.318, 9.308, 12.312], [3.217, 5.222, 8.173], [0.969, 8.95, 8.048], [6.674, 5.241, 5.173], [5.65, 6.489, 23.484], [1.693, 1.961, 16.619], [9.606, 4.75, 23.857], [0.496, 7.132, 19.517], [9.165, 6.465, 19.333], [5.507, 1.248, 19.624], [1.548, 8.246, 23.904], [4.353, 8.238, 23.854], [1.866, 2.991, 22.08], [9.647, 3.002, 21.894], [1.946, 5.413, 17.88], [7.075, 6.41, 18.548], [1.548, 4.741, 23.898], [7.122, -0.508, 22.093], [5.648, -0.511, 23.48], [6.794, 8.243, 23.91], [6.725, 4.641, 17.538], [9.653, -0.507, 21.897], [4.093, 6.597, 18.343], [9.598, 1.254, 23.848], [1.872, -0.509, 22.089], [8.39, 4.825, 20.334], [4.403, 6.483, 21.895], [7.125, 6.496, 22.099], [1.903, 1.097, 18.539], [7.728, 3.057, 18.1], [5.802, 8.593, 19.516], [4.396, 2.988, 21.888], [1.542, 1.245, 23.899], [7.657, 5.21, 15.899], [9.341, -0.506, 19.738], [3.36, -0.298, 18.078], [3.594, 2.7, 16.196], [9.655, 6.507, 21.904], [4.902, 4.365, 16.593], [7.119, 2.997, 22.087], [2.986, 4.74, 22.371], [6.789, 1.243, 23.899], [8.237, 4.746, 22.383], [0.398, 2.995, 23.477], [3.428, 5.938, 16.456], [4.402, -0.515, 21.892], [8.547, 1.165, 15.224], [4.351, 4.734, 23.849], [5.426, 6.638, 19.814], [8.547, -0.276, 17.835], [4.477, -0.447, 19.752], [4.51, 2.937, 19.835], [4.347, 1.241, 23.846], [9.518, 7.135, 14.397], [2.51, 4.272, 15.628], [0.404, 6.496, 23.487], [0.399, -0.505, 23.482], [0.443, 2.544, 18.826], [2.988, 8.242, 22.376], [6.794, 4.739, 23.908], [8.232, 1.246, 22.374], [9.423, 7.22, 17.264], [9.604, 8.254, 23.868], [2.983, 1.242, 22.369], [4.357, 1.176, 15.207], [5.625, 4.54, 19.455], [8.501, 8.239, 20.206], [9.104, 3.123, 19.532], [3.427, 2.712, 18.181], [5.644, 2.99, 23.476], [2.291, 6.463, 19.625], [8.241, 8.246, 22.388], [1.873, 6.494, 22.092], [0.892, 3.876, 17.235], [8.575, 1.25, 20.243], [2.987, 1.231, 20.274], [4.357, 7.387, 15.499], [8.359, 3.318, 15.229], [7.609, 8.968, 15.423], [6.404, 1.248, 15.184], [3.026, 4.722, 20.318], [4.334, -0.985, 15.38], [3.242, 8.15, 20.283], [6.463, 6.776, 14.995], [6.246, 8.453, 17.28], [8.815, -0.423, 16.058], [-0.068, -0.954, 15.751], [-0.154, 4.724, 15.694], [-0.622, 4.737, 18.346], [1.956, 8.961, 16.892], [0.62, -0.321, 19.026], [10.42, 4.087, 11.97], [-0.262, 6.551, 15.815]]}, "run_times": ["melt and quench of 2 cells with the learned potential PET-MAD, 64 runs (161 atoms): 1,907 to 6,423 s each on 4 vCPUs (AMD EPYC, Intel Xeon).", "r²SCAN relaxation, 124 runs (161 atoms): 119 to 1,151 s each on 16 vCPUs (AMD EPYC, Intel Xeon).", "HSE06 single point, 4 runs (161 atoms): 482 to 932 s each on 16 vCPUs (AMD EPYC, Intel Xeon)."]}